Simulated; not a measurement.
{"formula": "Li4Ag3CaF12", "space_group": "Im-3", "property": "refractive index and optical absorption", "method": {"name": "r²SCAN by independent particles, moved to HSE06's gap, without excitons, local fields, phonons or spin–orbit coupling", "program": "dft", "known_error": "We have no test on magnets, and in our tests on 54 other crystals with direct gaps over 1.2 eV, it missed the refractive index measured below the gap by 3% on average."}, "notes": ["In a magnet one shift for all transitions is crude, and those within an ion's own shell, which colour many such crystals, are missing.", "The onsets share the error of HSE06's gap. We have no test on such magnets, and in our tests on 44 magnetic insulators of 3d metals HSE06 missed the measured gap by 0.7 eV on average.", "The remaining notes are on the crystal's structure and ground state.", "r²SCAN can choose the wrong magnetic order, or give one to a crystal that really has none."], "caution": "The crystal's structure or ground state is in some doubt; see the notes after the results.", "structure": {"cell": {"a": 7.538}, "sites": [["Li", "8c", 0.25, 0.25, 0.25], ["Ag", "6b", 0, 0.5, 0.5], ["Ca", "2a", 0, 0, 0], ["F", "24g", 0, 0.183, 0.29]], "relaxed_in": "r²SCAN", "starting_structure": "a calculated one from the Alexandria database"}, "values": {"refractive_index_at_long_wavelengths": 1.67, "electronic_permittivity": 2.8, "refractive_index_at_589_nm": 1.71, "abbe_number": 23, "onset_of_direct_absorption_at_1_per_μm_eV": 3.69, "onset_above_band_gap_eV": 0.55, "onset_of_direct_absorption_at_10_per_μm_eV": 3.89, "direct_absorption_at_589_nm_per_μm": 0, "efficiency_of_an_ideal_solar_cell_0.5_μm_thick_by_direct_absorption_percent": 0.5}, "ground_state": {"method": "r²SCAN", "program": "dft", "energy_above_hull_meV_per_atom": 5, "magnetic_order": "ferromagnetic", "kind_of_order_is_decided_in_this_method": false}, "notes_on_the_results": {"notes": ["Every transition is moved up by 1.73 eV, which makes the least direct gap 3.68 eV, as in HSE06. The band gap in HSE06 is 3.14 eV, and without a phonon or the flip of a spin nothing is absorbed between the two.", "The transition across r²SCAN's least direct gap, at Γ, is forbidden or nearly so: its Kane energy 2|p|²/m is under 0.01 eV. The first transition at that point whose mean Kane energy is 1 eV or more lies 1.79 eV higher.", "Up to 11 eV, the mean ε₂, smoothed by 0.1 eV, has peaks of 0.61 at 3.9 eV, 0.51 at 4.5 eV and 4.8 at 5.4 eV.", "Sunlight (AM1.5G) offers 1.2 mA/cm² above the band gap of 3.14 eV, of which a film 500 nm thick on a mirror, with no reflection at its front, absorbs 0.2 by direct transitions. With only the radiative loss of a perfect absorber with that gap, a film's efficiency would be 0.5%.", "The remaining notes are on the crystal's structure and ground state.", "The magnetic order is undecided, since the lowest states are too close to rank with confidence.", "Without a U, the gap in r²SCAN of a compound with moments on an open d shell can be several times too narrow."]}, "run_times": {"this_property": ["HSE06 single point with band energies (20 atoms, 32 k-points, bands at 2 k-points, spin-polarised): 42 s on 16 vCPUs (Intel Xeon).", "r²SCAN single point with independent-particle optics (20 atoms, 256 k-points, 139 bands, k·p interpolation between the k-points, spin-polarised): 41 s on 16 vCPUs (Intel Xeon).", "r²SCAN single point with independent-particle optics (20 atoms, 256 k-points, 1 k-point for the optics, 32 empty bands, spin-polarised): 26 s on 16 vCPUs (Intel Xeon).", "Together these used 29 vCPU-minutes."]}}